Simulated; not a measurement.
{"formula": "C4H2Cl2O3", "space_group": "P-1", "property": "Bader charges", "method": {"name": "r²SCAN+rVV10, with Bader's analysis of the density", "program": "our DFT code", "known_error": "In our tests on over 100 crystals, our DFT code's and VASP's mean charges of an element differed by 0.01 e in the median, and by about 0.3 e at most, in perchlorates, where our DFT code's match a calculation with all the electrons."}, "notes": ["Sites are numbered by element in the order of the structure's list, and are given only where an element's atoms differ by 0.05 e or more.", "A Bader charge is not an oxidation state: in a salt it's usually smaller, and in an alloy it also counts how the atoms share the space.", "Our own script averages the atoms' charges, and gives any maximum of the density on a bond between two like atoms of a non-metal or metalloid to those atoms.", "The remaining notes are on the crystal's structure and ground state.", "In a crystal of molecules, the gap in r²SCAN+rVV10 was typically 35 to 45% narrower than by G₀W₀ in our tests."], "values": {"mean_charges_e": {"C": 0.77, "H": 0.39, "O": -1.17, "Cl": -0.16}, "charges_of_unlike_sites_e": {"C1": 1.06, "C2": 0.14, "C3": 0.17, "C4": 1.7, "C5": 1.7, "C6": 0.17, "C7": 0.14, "C8": 1.05, "H1": 0.64, "H2": 0.13, "H3": 0.13, "H4": 0.64, "O1": -1.19, "O2": -1.23, "O3": -1.1, "O4": -1.1, "O5": -1.23, "O6": -1.19}, "mean_basin_volumes_Å3": {"C": 7.0, "H": 3.6, "O": 15.0, "Cl": 30.2}}, "structure": {"cell": {"a": 6.135, "b": 7.886, "c": 12.243, "alpha": 99.79, "beta": 103.57, "gamma": 89.95}, "sites": [["C", "2i", 0.0085, 0.449, 0.1411], ["C", "2i", 0, 0.4826, 0.7377], ["C", "2i", 0.1733, 0.3804, 0.736], ["C", "2i", 0.2102, 0.9506, 0.145], ["C", "2i", 0.2898, 0.3735, 0.8546], ["C", "2i", 0.3262, 0.0196, 0.2637], ["C", "2i", 0.5006, 0.1199, 0.2624], ["C", "2i", 0.4906, 0.8751, 0.8586], ["H", "2i", -0.0054, 0.7674, 0.96], ["H", "2i", 0.1565, 0.4983, 0.1193], ["H", "2i", 0.3427, 0.9361, 0.8805], ["H", "2i", 0.5068, 0.2883, 0.0406], ["O", "2i", 0.0179, 0.7261, 0.8832], ["O", "2i", 0.0459, 0.8537, 0.1107], ["O", "2i", 0.1845, 0.472, 0.9249], ["O", "2i", 0.3163, 0.0117, 0.075], ["O", "2i", 0.4539, 0.2942, 0.8887], ["O", "2i", 0.4833, 0.2874, 0.1173], ["Cl", "2i", 0.1907, 0.4651, 0.3733], ["Cl", "2i", 0.2389, 0.9708, 0.376], ["Cl", "2i", 0.2585, 0.2719, 0.623], ["Cl", "2i", 0.3077, 0.7713, 0.6261]], "relaxed_in": "r²SCAN+rVV10", "starting_structure": "a measured one from the Crystallography Open Database"}, "ground_state": {"method": "r²SCAN+rVV10", "program": "our DFT code", "energy_above_hull_meV_per_atom": 232, "magnetic_order": "none"}, "notes_on_the_results": {"notes": ["The remaining notes are on the crystal's structure and ground state.", "Its volume ends 6% smaller than in the measured structure from which it began. The calculation leaves out thermal and zero-point expansion."]}, "run_times": {"this_property": ["Our DFT code, r²SCAN+rVV10 single point with Bader charges (44 atoms, 72 k-points): 36 s on 16 vCPUs (AMD EPYC)."]}}